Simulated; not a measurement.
{"formula": "LaFeO3", "space_group": "Pnma", "property": "core-level shift in X-ray photoemission", "of": {"line": "La 3d", "reference": "fcc lanthanum, in space group 225"}, "method": {"name": "r²SCAN without a U or spin–orbit coupling, with a core electron taken out of one atom in a supercell of 80 atoms, and the valence electrons relaxed (ΔSCF). Our own script subtracts the reference crystal's result", "program": "VASP 6.6.1, with our DFT code and pydefect 0.10.1 for a charged supercell's images", "known_error": "We have set no line of La against a measurement, and it may miss by more than other elements' did. Our only tests on magnets were ten lines of Fe, Co, Ni, NiO, Co₃Sn₂S₂, CuBi₂O₄ and VN (to which r²SCAN gives moments), of which divalent Cu's lay 1.5 eV below the measured one, and the others from 0.7 below to 0.4 above, while in ionic oxides without moments most lines were about 1 eV too high."}, "notes": ["The hole leaves the supercell charged. The screening part includes a correction of +0.31 eV for its periodic images, with the electrons' permittivity of 6.7 to 6.8 that our DFT code gives in PBEsol+U.", "Counted from the valence band's top, as the known error's measurements of such crystals are too, a shift tells as much of that top as of the atom's charge. Counted from the Fermi level, as most spectra are, the line would lie higher by up to that top's real distance from the conduction band. The top is r²SCAN's, whose error differs between kinds of state, so a small shift between two crystals with unlike tops may be the functional's.", "A real line of La is often split, since a hole can change the filling of the f shell or couple to it, and this gives only one energy for it. The shell needn't screen the hole here as it does in the reference, which can itself shift the line by 1 eV or more. In our tests, a second code's shift was 0.7 eV lower than VASP's for La in LaN, and 1.2 for Ce in CeO₂.", "A positive shift is a higher binding energy than the reference's. The initial-state part is from the level's depth in the ground state, and the screening part is positive where the hole is screened less well than in the reference. Satellites, vibrations and surfaces are left out.", "The level's depth is from the crystal's own cell, and the screening part from two runs of the supercell with the same settings, with the hole and without. There the hole's atom is a species of its own, and the others may have softer PAW files.", "The reference was calculated at its structure as relaxed in r²SCAN.", "The remaining notes are on the crystal's structure and ground state.", "In our tests on oxides, the gap in r²SCAN with a U missed measured ones by 0.5 eV on average, and was about as often too wide as too narrow.", "r²SCAN+U can choose the wrong magnetic order, or give one to a crystal that really has none."], "caution": "Some of these results are doubtful; see the notes after them.", "values": {"binding_energy_shift_eV": null, "counted_from": "the valence band's top", "reference_counted_from": "the Fermi level"}, "structure": {"cell": {"a": 5.588, "b": 7.869, "c": 5.557}, "sites": [["La", "4c", 0.0328, 0.25, 0.4928], ["Fe", "4a", 0, 0, 0], ["O", "4c", 0.4838, 0.25, 0.5769], ["O", "8d", 0.2154, 0.541, 0.716]], "relaxed_in": "r²SCAN+U (U = 2.5 eV on Fe)", "starting_structure": "a measured one from the Crystallography Open Database"}, "ground_state": {"method": "r²SCAN+U", "program": "our DFT code", "energy_above_hull_meV_per_atom": 0, "magnetic_order": "antiferromagnetic"}, "notes_on_the_results": {"notes": ["Without any hole, VASP's electrons ended with other moments, and so not in the crystal's own state. These numbers are that other state's, and aren't counted as this crystal's values.", "Only the shift is given, since we have no measured line of the reference to set a scale.", "These are the figures that aren't counted. La: 1.36 eV higher than in fcc lanthanum: −1.77 from the level's depth in the ground state, and +3.13 from the screening of the hole.", "The spins were started in the crystal's antiferromagnetic order, but without its U. The reference, fcc lanthanum, is calculated with no moments allowed, so any shift includes what the moments themselves do.", "In r²SCAN, whose gaps are usually too narrow, the hole pulls an empty level down to the valence band, and 0.6 electrons fall into it. That makes the energy less sure than usual. If a real hole does so too, its line has satellites, and this is the energy of its best screened part."]}, "run_times": {"this_property": ["Our DFT code, PBEsol+U DFPT permittivity and Born charges with their ground state (20 atoms, 150 k-points, 600-point k-mesh for the field's response in a reduced basis, spin-polarised): 6.4 min on 32 vCPUs (AMD EPYC).", "pydefect, image-charge correction: 2 s on 4 vCPUs (AMD EPYC).", "Its runs, timed or not, include those on its reference."]}}